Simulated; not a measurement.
{"formula": "Mn2AuC", "space_group": "R-3m", "property": "Mössbauer parameters", "of": {"nucleus": "197Au"}, "method": {"name": "r²SCAN", "program": "dft", "known_error": "Those of linear gold(I) were 11 to 38% too small, and those of square-planar gold(III) up to 1.9 mm/s off, most of all where the measured one is near zero. These runs use the DFT code's usual PAW data, as the ground state did."}, "notes": ["The hyperfine field rests on the calculated magnetic order, leaves out its orbital and dipolar parts, which can be as large, and isn't given as a value. It has hardly been tested at this nucleus, and may be several times off.", "Spin–orbit coupling is left out, which can move the gradients at and beside Au. In our tests it moved some heavy elements' by next to nothing, and Bi's in Bi₂Se₃ by over half.", "The gradients are those of the magnetic state, whose order, uneven filling of the orbitals or slight distortion can give a site a gradient or an asymmetry that the structure's symmetry forbids.", "The line was fitted to shifts from −1.47 to +2.45 mm/s, so one outside that range may be further off.", "The remaining notes are on the crystal's structure and ground state.", "r²SCAN can give a metal moments that are too large, or that the real one lacks, and can choose the wrong order."], "values": {"sites": {"Au": {"isomer_shift_mm_per_s": null, "quadrupole_splitting_mm_per_s": -1.5, "Vzz_1e21_V_per_m2": -14.1, "asymmetry": 0, "Vzz_axis": "along c", "contact_hyperfine_field_T": null}}}, "structure": {"cell": {"a": 2.947, "c": 19.571}, "sites": [["Mn", "6c", 0, 0, 0.2209], ["Au", "3a", 0, 0, 0], ["C", "3b", 0, 0, 0.5]], "relaxed_in": "r²SCAN", "starting_structure": "a calculated one from the Alexandria database"}, "ground_state": {"method": "r²SCAN", "program": "dft", "energy_above_hull_meV_per_atom": 153, "magnetic_order": "antiferromagnetic"}, "notes_on_the_results": {"notes": ["The parameters are for atoms at rest. Velocities are for the γ ray of 77.3 keV. The splitting has the sign of eQVzz, for the ground level's tabulated quadrupole moment Q of +547 mb (Stone, IAEA, INDC(NDS)-0833, 2021).", "At Au the isomer shift comes out as +2.49 mm/s.", "At Au the calculation gives a contact hyperfine field of zero.", "By Löwdin's projections in the DFT code, Au's d orbitals hold 9.70 electrons, and dxy + dx²−y² − (dxz + dyz)/2 − dz² is +0.05, with z along the axis of Vzz. These counts move charge from anions to cations, so they compare only between sites with like neighbours, and to about 0.03 electron. A positive imbalance makes Vzz more positive, but uneven p orbitals, which aren't counted, often outweigh it.", "The isomer shift is against a source in Pt, from the density at the nucleus by a straight line that is fitted to the measured shifts of 12 sites. It misses those by nearly a fifth of their range, so the shift isn't given as a value."]}, "run_times": {"this_property": ["r²SCAN single point with electric field gradients (8 atoms, 5,292 k-points, spin-polarised): 1.9 min on 16 vCPUs (Intel Xeon).", "r²SCAN single point with electric field gradients on a coarser k-mesh as a check (8 atoms, 1,936 k-points, spin-polarised): 3.2 min on 4 vCPUs (Intel Xeon).", "r²SCAN single point (8 atoms, 2,888 k-points, spin-polarised): 96 s on 16 vCPUs (Intel Xeon).", "Together these used 69 vCPU-minutes."]}}